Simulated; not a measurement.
{"formula": "Y2MgAu3", "space_group": "P-3m1", "property": "electric field gradients and quadrupole couplings", "method": {"name": "r²SCAN", "program": "dft", "known_error": "In our tests on 74 crystals, 83 quadrupole couplings of various elements lay typically 10% from the measured ones, and within 25% four times in five, though small ones can be far off."}, "notes": ["Spin–orbit coupling is left out, which can move the gradients at and beside Au. In our tests it moved some heavy elements' by next to nothing, and Bi's in Bi₂Se₃ by over half."], "caution": "Some of these results are doubtful; see the notes after them.", "values": {"sites": null}, "structure": {"cell": {"a": 4.951, "c": 12.132}, "sites": [["Y", "1a", 0, 0, 0], ["Y", "1b", 0, 0, 0.5], ["Y", "2d", "1/3", "2/3", 0.181], ["Mg", "2d", "1/3", "2/3", 0.664], ["Au", "2c", 0, 0, 0.2511], ["Au", "2d", "1/3", "2/3", 0.4267], ["Au", "2d", "1/3", "2/3", 0.9222]], "relaxed_in": "r²SCAN", "starting_structure": "a calculated one from the Alexandria database"}, "ground_state": {"method": "r²SCAN", "program": "dft", "energy_above_hull_meV_per_atom": 25, "magnetic_order": "none"}, "notes_on_the_results": {"notes": ["The gradients are for atoms at rest. Vzz is the tensor's principal value of largest size, in 10²¹ V/m², and η its asymmetry. C_Q is the size of eQVzz/h, for ¹⁹⁷Au, which has spin 3/2 and Q = +547 mb (Stone, IAEA, INDC(NDS)-0833, 2021). A site's number counts its element's sites in the structure's order. None is given as a value, since a gradient at Au didn't settle.", "The gradient at Au1 didn't settle, since its Vzz of about +0.80 changes by 0.76 on a coarser mesh of k-points.", "The gradient at Au2 didn't settle, since its Vzz of about +0.79 changes by 0.30 on a coarser mesh of k-points.", "At Au3, Vzz = −5.75 along c (along its bonds to Mg and Y) and η = 0, so ¹⁹⁷Au has C_Q = 76.1 MHz and its NQR line at 38.0 MHz.", "By Löwdin's projections, Au3's d orbitals hold 9.62 electrons, and dxy + dx²−y² − (dxz + dyz)/2 − dz² is −0.01, with z along the axis of Vzz. These counts move charge from anions to cations, so they compare only between sites with like neighbours, and to about 0.03 electron. A positive imbalance makes Vzz more positive, but uneven p orbitals, which aren't counted, often outweigh it.", "Vzz at other sites: Y1 +1.07, Y2 +2.18, Y3 −0.68, Mg −0.16.", "At another element's site that isn't called unsure, a coarser mesh of k-points may change the gradient by up to a quarter, or by 0.04 × 10²¹ V/m² where it is small."]}, "run_times": {"this_property": ["r²SCAN single point with electric field gradients (12 atoms, 882 k-points, 800 eV cutoff): 32 s on 16 vCPUs (AMD EPYC).", "r²SCAN single point with electric field gradients (12 atoms, 400 k-points, 800 eV cutoff): 55 s on 4 vCPUs (AMD EPYC).", "r²SCAN single point (12 atoms, 400 k-points): 30 s on 4 vCPUs (AMD EPYC).", "Together these used 14 vCPU-minutes."]}}